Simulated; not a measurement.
{"title": "HCl turning OH into H₂O, on hydroxylated α-Al₂O₃(1-102), with 4.1 terminal OH and 4.1 bridging OH per nm²", "sort": "an anion's removal by an acid", "process": "chemical etching, by neutral molecules or atoms in a vacuum, with no ions, light or solvent", "equation": "*Al + *OH + HCl(g) → *Al–Cl + H₂O(g)", "notation": "A star marks an atom that is bound to the rest of the solid, a dot a dangling bond, and (g) one molecule or atom in the gas.", "surface": "hydroxylated α-Al₂O₃(1-102), with 4.1 terminal OH and 4.1 bridging OH per nm².", "molecules": ["HCl, hydrogen chloride"], "series": [{"series": "A molecule parts over two of the surface's atoms (the proton's relay: none; the surface: hydroxylated α-Al₂O₃(1-102), with 4.1 terminal OH and 4.1 bridging OH per nm²; the atoms to which its halves are drawn: Al and OH)", "what_changes": "the etchant", "here": "HCl"}, {"series": "A molecule parts over two of the surface's atoms (the etchant: HCl; the surface: hydroxylated α-Al₂O₃(1-102), with 4.1 terminal OH and 4.1 bridging OH per nm²; the atoms to which its halves are drawn: Al and OH)", "what_changes": "the proton's relay", "here": "none"}, {"series": "A molecule parts over two of the surface's atoms (the etchant: HCl; the proton's relay: none; the atoms to which its halves are drawn: a cation and OH)", "what_changes": "the surface and its site", "here": "hydroxylated α-Al₂O₃(1-102), with 4.1 terminal OH and 4.1 bridging OH per nm²; Al and OH"}], "method": {"slab": "The slab was cut from the bulk crystal, with 3 layers of five planes, of which the lowest is held. Water was split on it, at places that were sought with the learned potential PET-MAD and ranked in r²SCAN+rVV10. Its back has the same ending, which is held too. For this record DFT relaxed all but the 65 held atoms of the slab's 180 (Al₆₀H₂₀O₁₀₀), in a periodic cell of 10.80 by 11.29 Å at 87° (1.22 nm²) that is 27.5 Å high. The cell's sides and the held atoms' places were set beforehand, with our DFT code, another plane-wave PAW code.", "dft": "Plane-wave PAW DFT in VASP 6.6.1, with a cutoff of 500 eV, the Γ point alone, Gaussian smearing of 0.01 eV and a dipole correction. Each gas is one molecule in a box, at the same cutoff. The PAW datasets are VASP's Al, Cl_h, H_GW and O_GW_new, whose projectors are applied in real space on slabs. Structures were converged on r²SCAN+rVV10's own forces, to 0.03 eV/Å unless a doubt says otherwise, by our optimiser, in which a learned potential only chooses the next point. Each energy is then a single point from a fresh start, with its total moment held at a whole number. Where a closed shell on a slab had orbitals that polarise easily, or a narrow gap, a start with opposed moments was tried too, and a triplet if that won, if the gap was narrow or, in r²SCAN+rVV10, if one atom had filled and empty levels close together. A molecule with a small gap was tried at other total moments. Other methods began from r²SCAN+rVV10's moments, and on a slab kept an open shell's total. The lowest state is given, and that search can miss a lower one. The values in HSE06-D3(BJ), rev-vdW-DF2 and RPBE are such single points on r²SCAN+rVV10's structures, and not those methods' own minima or saddles. RPBE has no dispersion term, so can put a state that dispersion binds, as it does a large adsorbed molecule, far too high. Short launches in RPBE start each run, seed its spins, and print the charges of r²SCAN+rVV10's orbitals, which they then hold still. Their energies and forces, of which VASP can warn, aren't used. HSE06's exact exchange is on VASP's coarser grid (PRECFOCK = Fast), which by an estimate puts about 1% of such cases off by 0.02 to 0.05 eV, or over 10% of a small value.", "search": "Paths were searched with the potential PET-MAD (PET-MAD-S 1.6, learned from r²SCAN without spin), with D3(BJ) added. From 9 choices of reacting atoms it relaxed 128 poses with the bonds half made, tried to climb from 26 of them to saddles, and drove the bonds from 16 other starts, and found 4 paths, repeats included. The choices were of these sorts: over two bonded atoms; over two atoms that aren't bonded. One of the lowest paths was then tried in DFT. A lower path, or another reaction altogether, may exist. Any barrier between the gas and the path's start wasn't searched for in DFT. Beside those counts, a second search from 36 new starts, with another learned potential, offered DFT two further paths. The lowest product was also sought by a second search, from new starts.", "zero_point_terms": "They are harmonic, from the vibrations of 17 atoms at and around the reacting bonds, with all the others held. DFT's are from central differences of 0.03 Å, which soften the turning of an X–H, so that a free H₂'s or HF's reads up to about 200i cm⁻¹. "}, "known_errors": ["This sort of step hasn't been checked against measurements. Where 17 saddles from the same search were set against experiments, mostly for small molecules on silicon and metals, r²SCAN+rVV10's energy from the gas was off by 0.38 eV on average (70% of their mean size), and too low in 16. These checks, and any counts of repeated searches, are from calculations in our DFT code, another code. The quickest 26 of 28 steps that were searched afresh in both codes had the same sort of outcome, though in one a search found only a part of the path. Their r²SCAN+rVV10 barriers and other energies differed by a mean 0.018 eV (under 2%), and by at most 0.05 eV but for two reaction energies (0.13 and 0.28 eV), whose searches probably found different products. The other 2 weren't compared.", "In a random 44 steps with a whole barrier, a harder search from another seed moved that by a mean 0.04 eV (3%), and lowered no highest saddle by over 0.05 eV, but in two it found only a barrier 0.3 or 0.5 eV (5 or 48%) higher. Of eight with a partial or stray path, it lowered one by 1.05 eV (75% of those barriers' mean). Of 11 with no barrier, it gave a saddle in one. ", "Energies are electronic ones, extrapolated to no smearing, with no zero-point, thermal or entropy terms and no spin–orbit coupling. They hold for this slab and coverage, and the slab's size wasn't varied for this case."], "reacting_bonds": {"mechanism_searched": "The molecule's Cl goes to Al. Its H goes to OH, which leaves as H₂O.", "site_and_mechanism": "over two atoms that aren't bonded", "bonds_to_form": ["Al146–Cl181", "O171–H182"], "bonds_to_break": ["Cl181–H182"], "bonds_free_to_break_or_stay": ["O171–Al152"]}, "outcome": "No barrier was found along this path. DFT followed it downhill to the reacted state. It starts 0.19 eV below the reactants apart, with the gas's nearest atom 2.6 Å from one of the surface's. The step's largest rise is from the path's end to the products apart.", "values": [{"quantity": "barrier from the path's start to its end", "definition": "No saddle was found, in r²SCAN+rVV10. The other methods didn't test that.", "eV": {"r²SCAN+rVV10": 0.0}}, {"quantity": "largest rise", "definition": "Each method's own largest rise from one state to a later one, between the reactants and the products, among the states that it calculated. In r²SCAN+rVV10 it's from the path's end to the products apart. In r²SCAN+rVV10 its surface after the step lies 0.33 eV above the lowest product found, so a better way to the gas may need up to that much less.", "eV": {"r²SCAN+rVV10": 1.68, "HSE06-D3(BJ)": 1.58, "rev-vdW-DF2": 1.49, "RPBE": 0.92}, "agreement": "The slab's 3 methods with dispersion span 0.19 eV, or 11% of r²SCAN+rVV10's value.", "zero_point_term_to_add_eV": {"r²SCAN+rVV10": -0.12}}, {"quantity": "reaction energy", "definition": "The energy of the products apart less that of the reactants apart. It's negative where the step releases energy. The surface after was relaxed from this path's end, and may not be in its lowest form.", "eV": {"r²SCAN+rVV10": -0.01, "HSE06-D3(BJ)": -0.13, "rev-vdW-DF2": 0.01, "RPBE": 0.07}, "agreement": "The slab's 3 methods with dispersion lie on both sides of zero, and span 0.14 eV.", "zero_point_term_to_add_eV": {"r²SCAN+rVV10": 0.05}}, {"quantity": "reaction energy to the lowest product found", "definition": "The same equation's energy, to the lowest product of a separate search over sites and conformers, which a learned potential proposed and DFT relaxed. No path to that product was calculated. This case's series take this value. Its route or site: over two bonded atoms. In it Al151 is bonded to O156, O162, O136, O144, O125 and Cl181; Cl181 is bonded to Al151.", "eV": {"r²SCAN+rVV10": -0.34, "HSE06-D3(BJ)": -0.47, "rev-vdW-DF2": -0.31, "RPBE": -0.28}, "agreement": "The slab's 3 methods with dispersion agree on the sign, and span 0.16 eV, or 47% of r²SCAN+rVV10's value. RPBE, without dispersion, has the same sign as r²SCAN+rVV10."}, {"quantity": "reaction energy before anything leaves", "definition": "The energy of the path's end less that of the reactants apart.", "eV": {"r²SCAN+rVV10": -1.69, "HSE06-D3(BJ)": -1.71, "rev-vdW-DF2": -1.47, "RPBE": -0.85}, "agreement": "The slab's 3 methods with dispersion agree on the sign, and span 0.24 eV, or 14% of r²SCAN+rVV10's value. RPBE, without dispersion, has the same sign as r²SCAN+rVV10.", "zero_point_term_to_add_eV": {"r²SCAN+rVV10": 0.17}}, {"quantity": "desorption energy of what leaves", "definition": "The energy of the products apart less that of the path's end. It includes the surface's relaxation afterwards, and no barrier to it was searched for. In r²SCAN+rVV10 its surface after the step lies 0.33 eV above the lowest product found, so a better way to the gas may need up to that much less.", "eV": {"r²SCAN+rVV10": 1.68, "HSE06-D3(BJ)": 1.58, "rev-vdW-DF2": 1.49, "RPBE": 0.92}, "agreement": "The slab's 3 methods with dispersion agree on the sign, and span 0.19 eV, or 11% of r²SCAN+rVV10's value. RPBE, without dispersion, has the same sign as r²SCAN+rVV10.", "zero_point_term_to_add_eV": {"r²SCAN+rVV10": -0.12}}], "notes": ["DFT's first path had no barrier, and ended on the surface, before anything left, at -1.69 eV from the reactants apart in r²SCAN+rVV10. It then tried the proposed paths whose products the potential put lower. That gave no path, so this record gives the first."], "states": {"about": "All of these are r²SCAN+rVV10's, unless a key names another method. An atom's number is its place in the cell, and a bonded neighbour is any atom within about 1.3 times the sum of the covalent radii, which at a saddle can be a mere contact. Energies count from the surface before the step, with any arriving gas far away. Stiff vibrations are the harmonic ones above 1300 cm⁻¹, of the atoms around the reacting bonds alone. A slab's gap and edges are those of the whole thin slab at its k-points, surface states and underside included, so they aren't the material's own. Where a molecule has no bound empty level, its LUMO is a state of its box. The dipole is the whole cell's, and is positive where its positive end is on top. Bader's charges are from VASP's smooth valence density, in basins that critic2 found, and in tests lay up to 0.23 e from those of our DFT code (about 6% of Si's, and 10% of H's). ", "in_order": [{"state": "the surface before the step", "is": "a minimum", "lengths_Å": {"O171–Al152": 1.79}, "stiff_vibrations_per_cm": [2855, 2862, 3855], "bonded_neighbours_Å": {"Al146": "O156 1.77, O138 1.83, O116 1.85, O161 1.93, O143 1.93", "Al152": "O171 1.79, O159 1.86, O164 1.90, O143 1.96, O137 1.98, O123 2.12", "O171": "H176 0.96, Al152 1.79"}, "bader_charges_e": {"Al146": 2.49, "Al152": 2.52, "O171": -1.42}, "gap_eV": {"r²SCAN+rVV10": 5.19, "HSE06-D3(BJ)": 6.15}, "band_edges_from_the_vacuum_eV": {"r²SCAN+rVV10": {"highest_filled": -6.53, "lowest_empty": -1.34}, "HSE06-D3(BJ)": {"highest_filled": -7.38, "lowest_empty": -1.23}}, "dipole_e_Å": 0.0}, {"state": "the arriving gas", "is": "a molecule of HCl", "lengths_Å": {"Cl181–H182": 1.28}, "stiff_vibrations_per_cm": [2979], "bonded_neighbours_Å": {"Cl181": "H182 1.28", "H182": "Cl181 1.28"}, "bader_charges_e": {"Cl181": -0.3, "H182": 0.3}, "homo_lumo_gap_eV": {"r²SCAN+rVV10": 7.79, "HSE06-D3(BJ)": 8.3}}, {"state": "the path's start", "is": "no minimum, but the point from which DFT's free relaxation began, as the potential's search placed it", "energy_eV": -0.19, "lengths_Å": {"Al146–Cl181": 4.69, "O171–H182": 2.59, "Cl181–H182": 1.28, "O171–Al152": 1.8}}, {"state": "the path's end", "is": "a minimum", "energy_eV": -1.69, "lengths_Å": {"Al146–Cl181": 2.31, "O171–H182": 1.01, "Cl181–H182": 1.91, "O171–Al152": 1.91}, "stiff_vibrations_per_cm": [1559, 2756, 2901, 3724, 3793], "bonded_neighbours_Å": {"Al146": "O156 1.78, O138 1.87, O161 1.98, O143 2.02, O116 2.03, Cl181 2.31", "Al152": "O159 1.85, O164 1.89, O143 1.89, O171 1.91, O137 1.94, O123 1.95", "O171": "H176 0.96, H182 1.01, Al152 1.91", "Cl181": "Al146 2.31", "H182": "O171 1.01"}, "bader_charges_e": {"Al146": 2.5, "Al152": 2.52, "O171": -1.38, "Cl181": -0.78, "H182": 0.67}, "gap_eV": {"r²SCAN+rVV10": 5.1, "HSE06-D3(BJ)": 6.04}, "dipole_e_Å": -0.03}, {"state": "the surface after the step", "is": "a minimum", "lengths_Å": {"Al146–Cl181": 2.24}, "stiff_vibrations_per_cm": [2716, 3675], "bonded_neighbours_Å": {"Al146": "O156 1.78, O138 1.87, O161 1.98, O143 2.07, O116 2.08, Cl181 2.24", "Al152": "O159 1.84, O143 1.85, O123 1.85, O164 1.85, O137 1.92", "Cl181": "Al146 2.24"}, "bader_charges_e": {"Al146": 2.5, "Al152": 2.5, "Cl181": -0.82}, "gap_eV": {"r²SCAN+rVV10": 4.94, "HSE06-D3(BJ)": 5.84}, "band_edges_from_the_vacuum_eV": {"r²SCAN+rVV10": {"highest_filled": -6.81, "lowest_empty": -1.88}, "HSE06-D3(BJ)": {"highest_filled": -7.56, "lowest_empty": -1.72}}, "dipole_e_Å": -0.36}, {"state": "the leaving gas", "is": "a molecule of H₂O", "lengths_Å": {"O171–H182": 0.96}, "stiff_vibrations_per_cm": [1635, 3786, 3889], "bonded_neighbours_Å": {"O171": "H182 0.96, H176 0.96", "H182": "O171 0.96"}, "bader_charges_e": {"O171": -1.24, "H182": 0.62}, "homo_lumo_gap_eV": {"r²SCAN+rVV10": 7.19, "HSE06-D3(BJ)": 7.96}}]}, "structures": {"about": "Positions in Å of the reacting groups and the atoms that hold them, with the vacuum along +z. The minima and saddles are r²SCAN+rVV10's. The slab is periodic in its plane, so two bonded atoms may be printed a cell apart.", "the path's start": "O116 7.18 9.91 15.00; O123 9.38 5.89 15.02; O137 7.12 6.31 16.13; O138 9.55 10.81 16.12; O143 8.80 8.33 16.19; Al146 7.99 10.02 16.66; Al152 8.89 6.54 16.98; O156 7.06 11.45 17.12; O159 8.81 4.69 17.12; O161 6.60 8.80 17.21; O164 10.78 6.55 17.21; O171 8.19 7.12 18.53; H176 7.92 6.40 19.10; Cl181 8.24 9.41 21.30; H182 8.44 8.22 20.87", "the path's end": "O116 7.22 9.91 15.06; O123 9.39 5.89 15.02; O137 7.13 6.32 16.17; O138 9.55 10.81 16.16; O143 8.80 8.30 16.23; Al146 8.03 10.04 16.92; Al152 8.95 6.51 16.82; O156 7.02 11.49 17.12; O159 8.83 4.68 17.11; O161 6.51 8.80 17.19; O164 10.80 6.54 17.19; O171 8.39 6.89 18.61; H176 8.55 6.19 19.25; Cl181 8.57 9.71 19.14; H182 8.62 7.80 18.98"}, "run_times": ["search for the step's paths with the learned potential PET-MAD and D3(BJ) (182 atoms): 6,475 s on 16 vCPUs (AMD EPYC).", "starts for a second search with the learned potential PET-MAD and D3(BJ) (182 atoms): 404 s on 8 vCPUs (Intel Xeon).", "searches for saddles and their ends with a learned potential, and not DFT (182 atoms): 164 s on one shared H100.", "single points on a second search's paths with the learned potential PET-MAD and D3(BJ) (182 atoms): 251 s on 4 vCPUs (Intel Xeon).", "r²SCAN+rVV10 relaxation in VASP, with the learned potential PET-MAD choosing the steps, 7 runs (179 to 180 atoms): 400 to 658 s each on 32 vCPUs (AMD EPYC, Intel Xeon).", "r²SCAN+rVV10 single point in VASP, after a rough start in RPBE, 9 runs (179 to 182 atoms): 259 to 511 s each on 32 vCPUs (AMD EPYC, Intel Xeon).", "r²SCAN+rVV10 relaxation of a molecule in VASP, with the learned potential PET-MAD choosing the steps, 3 runs (2 to 3 atoms): 57 to 123 s each on 8 vCPUs (AMD EPYC, Intel Xeon).", "r²SCAN+rVV10 single point of a molecule in VASP, after a rough start in RPBE, 3 runs (2 to 3 atoms): 79 to 106 s each on 8 vCPUs (AMD EPYC, Intel Xeon).", "r²SCAN+rVV10 search for saddles and their ends in VASP, with the learned potential PET-MAD choosing the steps, 2 runs (182 atoms): 1,373 to 8,746 s each on 32 vCPUs (AMD EPYC).", "search for the lowest product with the learned potential PET-MAD and D3(BJ) (182 atoms): 553 s on 16 vCPUs (AMD EPYC).", "first guesses at the step's saddles with the learned potential PET-MAD and D3(BJ) (182 atoms): 781 s on 16 vCPUs (AMD EPYC).", "relaxations with a learned potential, and not DFT (179 atoms): 28 s on one shared H100.", "checks of the proposed structures with the learned potential PET-MAD and D3(BJ) (182 atoms): 85 s on 8 vCPUs (AMD EPYC).", "relaxations with the learned potential PET-MAD and D3(BJ) (179 atoms): 141 s on 8 vCPUs (AMD EPYC).", "rev-vdW-DF2 single point in VASP, after a rough start in RPBE, 4 runs (179 to 182 atoms): 345 to 545 s each on 16 vCPUs (AMD EPYC, Intel Xeon).", "RPBE single point in VASP, after a rough start in RPBE, 4 runs (179 to 182 atoms): 188 to 506 s each on 16 vCPUs (AMD EPYC, Intel Xeon).", "HSE06-D3(BJ) single point in VASP, after a rough start in RPBE, 4 runs (179 to 182 atoms): 509 to 835 s each on 32 vCPUs (AMD EPYC, Intel Xeon).", "rev-vdW-DF2 single point of a molecule in VASP, after a rough start in RPBE, 3 runs (2 to 3 atoms): 34 to 48 s each on 8 vCPUs (AMD EPYC, Intel Xeon).", "RPBE single point of a molecule in VASP, after a rough start in RPBE, 3 runs (2 to 3 atoms): 18 to 26 s each on 8 vCPUs (AMD EPYC, Intel Xeon).", "HSE06-D3(BJ) single point of a molecule in VASP, after a rough start in RPBE, 3 runs (2 to 3 atoms): 25 to 37 s each on 8 vCPUs (AMD EPYC, Intel Xeon).", "r²SCAN+rVV10 force constants by finite differences in VASP, 5 runs (179 to 182 atoms): 7,299 to 10,671 s each on 32 vCPUs (AMD EPYC).", "r²SCAN+rVV10 force constants by finite differences in VASP, 3 runs (2 to 3 atoms): 359 to 437 s each on 8 vCPUs (AMD EPYC, Intel Xeon)."]}